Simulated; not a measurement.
{"formula": "Sr3Al3Ge2SbO14", "space_group": "P321", "property": "relaxed structure and formation energy", "method": {"name": "r²SCAN", "program": "dft", "known_error": "On oxides and halides in our tests, it missed measured formation enthalpies by 0.07 eV per atom and volumes by 1% on average. Its competing phases and elements may have used one too. Put on one zero, their energies agreed within 0.13 meV per atom in nine of ten, but about one magnetic run in fifty ended in another state."}, "notes": ["A learned potential took the relaxation's first steps, and DFT finished it. No distortion of lower symmetry was looked for, except any that an order of spins or orbitals brings, so the crystal may be unstable against one.", "The values with spin–orbit coupling rest on a further run, with no atom moved. All the others leave it out.", "The hull is built from a list of measured and predicted phases of these elements, in the same method. Most of those were relaxed by a learned potential and then loosely by DFT, which in a few left the potential's cell as it was.", "A label such as O1 counts that element's sites, in the structure's order.", "Our list of phases has no other structure of this formula, so none was compared.", "The gap in r²SCAN is typically 20 to 30% too narrow, by our tests."], "structure": {"cell": {"a": 8.311, "c": 5.051}, "sites": [["Sr", "3e", 0.4259, 0, 0], ["Al", "3f", 0.7512, 0, 0.5], ["Ge", "2d", "1/3", "2/3", 0.4771], ["Sb", "1a", 0, 0, 0], ["O", "2d", "1/3", "2/3", 0.8167], ["O", "6g", 0.0968, 0.2195, 0.7633], ["O", "6g", 0.1586, 0.6998, 0.334]], "relaxed_in": "r²SCAN", "before_relaxation": {"source": "a calculated one from the Materials Cloud three-dimensional crystals database, as copied in the data set Massive Atomic Diversity", "space_group": "P321", "cell": {"a": 8.274, "c": 5.071}, "sites": [["Sr", "3e", 0.4275, 0, 0], ["Al", "3f", 0.7535, 0, 0.5], ["Ge", "2d", "1/3", "2/3", 0.4759], ["Sb", "1a", 0, 0, 0], ["O", "2d", "1/3", "2/3", 0.8159], ["O", "6g", 0.0927, 0.2208, 0.7616], ["O", "6g", 0.1572, 0.6991, 0.3294]]}}, "values": {"formation_energy_eV_per_atom": -2.767, "energy_above_hull_meV_per_atom": 0, "cohesive_energy_eV_per_atom": 5.65, "band_gap_eV": 4.36, "gap_is_direct": false, "least_direct_gap_eV": 4.44, "density_g_per_cm3": 4.59, "volume_Å3_per_atom": 13.14, "magnetic_order": "none", "formation_energy_with_spin_orbit_eV_per_atom": -2.765, "band_gap_with_spin_orbit_eV": 4.36, "least_direct_gap_with_spin_orbit_eV": 4.44, "dimensions_of_bonding": 3, "is_polar": false, "nearest_neighbours_Å": {"Ge–O": 1.72, "Al–O": 1.76, "Sb–O": 1.98, "Sr–O": 2.53}, "neighbours": {"Sr": "8 O at 2.53 to 2.91 Å", "Al": "4 O (2 at 1.76 and 2 at 1.79 Å) [AlO₄ tetrahedron, angles 103 to 129°]", "Ge": "4 O (1 at 1.72 and 3 at 1.76 Å) [GeO₄ tetrahedron, angles 104 to 114°]", "Sb": "6 O at 1.98 Å [SbO₆ octahedron, angles 87 to 97°]", "O1": "1 Ge at 1.72 Å and 3 Sr at 2.64 Å", "O2": "1 Al at 1.76 Å, 1 Sb at 1.98 Å (Al–O–Sb 121°) and 1 Sr at 2.53 Å", "O3": "1 Ge at 1.76 Å, 1 Al at 1.79 Å (Ge–O–Al 128°) and 2 Sr at 2.60 and 2.91 Å"}, "shortest_distances_of_other_pairs_Å": {"Al–Ge": 3.18, "Al–Sb": 3.26, "Sr–Ge": 3.46, "Sr–Sb": 3.54, "Al–Al": 3.58, "Sr–Al": 3.7}, "lowest_mixture_of_other_formulas": [{"formula": "Sr2Al2GeO7", "space_group": "P2_1", "share_of_atoms": 0.387, "formation_energy_eV_per_atom": -3.017, "structure_is_by_analogy": true}, {"formula": "Sr3Al2Ge4O14", "space_group": "P3", "share_of_atoms": 0.315, "formation_energy_eV_per_atom": -2.623, "structure_is_from": "our own calculations"}, {"formula": "SrSb2O6", "space_group": "P-31m", "share_of_atoms": 0.196, "formation_energy_eV_per_atom": -2.081, "structure_is_from": "the Materials Project"}, {"formula": "SrAl12O19", "space_group": "P6_3/mmc", "share_of_atoms": 0.103, "formation_energy_eV_per_atom": -3.321, "structure_is_from": "the Materials Project"}], "energy_above_that_mixture_meV_per_atom": -26}, "notes_on_the_results": {"notes": ["Through its 8 O, Sr shares edges with 4 Sr, 2 Ge and 1 Sb, and corners with 6 Al and 2 Ge. Through its 4 O, Al shares corners with 6 Sr, 2 Ge and 2 Sb. Through its 4 O, Ge shares edges with 3 Sr, and corners with 3 Sr and 3 Al. Through its 6 O, Sb shares edges with 3 Sr, and corners with 6 Al.", "The formation energy is relative to fcc Sr (ferromagnetic in r²SCAN, unlike the real metal; the moments lower that metal by about 8 meV per Sr atom), fcc Al, diamond Ge, rhombohedral Sb and O₂ molecules.", "No moments survive from a start with parallel spins.", "The band gap is indirect, from a point near k = (0, 0, 0.36) to Γ. The least direct gap lies at Γ. Here k is in the reciprocal axes of the conventional cell."]}, "run_times": {"relaxation_and_ground_state": ["The learned potential PET-MAD, first guess at the structure, which DFT may not use (23 atoms): 13 s on 4 vCPUs (AMD EPYC).", "r²SCAN single point, 3 runs (23 atoms): from 13 s (36 k-points) to 37 s (180 k-points) on 4 vCPUs (AMD EPYC), summing to 81 s.", "r²SCAN relaxation (23 atoms, 36 k-points, 5 steps): 25 s on 4 vCPUs (AMD EPYC).", "r²SCAN single point with band energies (23 atoms, 36 k-points, bands at 58 k-points): 14 s on 16 vCPUs (AMD EPYC).", "r²SCAN single point with band energies (23 atoms, 36 k-points, bands at 13 k-points): 19 s on 4 vCPUs (AMD EPYC).", "r²SCAN+SOC single point with band energies (23 atoms, 36 k-points, bands at 11 k-points): 28 s on 16 vCPUs (AMD EPYC).", "Together these used 20 vCPU-minutes."]}}